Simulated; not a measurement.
{"material": "amorphous Zr₇₆Ta₁₃Nb₁₁ oxide", "family": "optical oxide films and glasses", "design": {"base": "Zr", "second": "Ta", "second_percent": 13, "third": "Nb", "third_percent": 11, "fourth": null, "fourth_percent": 0}, "nominal_atomic_percent": {"Nb": 3.53, "O": 67.95, "Ta": 4.17, "Zr": 24.36}, "method": "One cell of this glass, which learned potentials quenched from the melt and DFT then relaxed. One cell's values scatter about the glass's. Springs kept the hot anions from pairing. So fast a quench leaves more disorder than a real glass has, and the composition may really crystallise or unmix. VASP then calculated the cells in r²SCAN+rVV10 at one k-point, without spin. A cell counts as relaxed if no force is over 0.15 eV/Å. A learned potential proposes how the ions follow a strain or a field, and directions in which it slides are pinned. That can leave one cell's modulus a fifth too high. The moduli are Voigt's averages, an upper bound. Neighbours are counted within 1.32 times the cation's usual distance to its three nearest anions, and their means are over the cations. The mean bond length averages each kind of bond's median. The formation energy is from the elements' crystals and molecules, whose runs had their own cutoff and k-meshes, with no correction. The electrons' responses are plain r²SCAN's. The spectrum is of independent electrons on a finer mesh, with the empty bands raised by HSE06's shift. Tauc's line is fitted where α is 30,000 to 200,000 per cm, and no gap is given where it ends well below the cells' lowest transitions. The index is at 633 nm, from ε∞ in a finite field, with that spectrum's dispersion.", "check_against_measurements": {"summary": "Against measurements on dense films and bulk glasses of oxides and oxynitrides, this method's mean error, and its root-mean-square error in a change, were: density 1% low and 5% (45 cases); Young's modulus 18% low and 21% (29 cases); index 1% high and 3% (34 cases); dielectric constant κ 3% low and 37% (76 cases); Tauc gap 13% low and 23% (31 cases, and 1 with no value). Over amorphous materials of all sorts, they were 1% high and 2% for 50 bond lengths, and 1% high and 13% for 53 coordination numbers. No formation energy or thermal conductivity was compared.", "properties": {"density": {"bar": "met", "least_change_taken_as_resolved": "12%"}, "Young's modulus": {"bar": "missed, with an error in a change of 21% (23% among films), against a bar of 11% and 64% for predicting no change", "least_change_taken_as_resolved": "26%"}, "refractive index": {"bar": "missed, with an error in a change of 4.1% among films, against a bar of 3.5% and 19% for predicting no change", "least_change_taken_as_resolved": "7%"}, "dielectric constant κ": {"bar": "missed, with an error in a change of 37% (45% among films), against a bar of 15% and 90% for predicting no change", "least_change_taken_as_resolved": "57%"}, "Tauc gap": {"bar": "missed, with an error in a change of 23%, against a bar of 9% and 39% for predicting no change", "least_change_taken_as_resolved": "26%"}, "mean bond length": {"bar": "missed, with an error in a change of 2.7% among films, against a bar of 2% and 22% for predicting no change", "least_change_taken_as_resolved": "4%"}, "mean coordination number": {"bar": "missed, with an error in a change of 13% (15% among films), against a bar of 10% and 69% for predicting no change", "least_change_taken_as_resolved": "17%"}}}, "known_limit": "In the comparison with measurements, five of nine films with much La or Zr had a calculated κ of 1.6 to 1.8 times the measured one, though two of LaLuO₃ had a third too little. So a rise in κ that comes from adding either may not be real.", "atoms_in_the_cell": {"Nb": 4, "O": 70, "Ta": 4, "Zr": 25}, "density_g_per_cm3": 5.663, "youngs_modulus_gpa": 124.483, "mean_coordination": 6.333, "mean_bond_length_angstrom": 2.09, "formation_energy_ev_per_atom": -3.47, "bulk_modulus_gpa": 120.214, "shear_modulus_gpa": 46.889, "failures": [], "structure_from_the_learned_potential": {"cubic_cell_side_angstrom": 10.976, "positions_angstrom": {"Nb": [[5.948, 1.898, 0.245], [7.849, 8.531, 2.878], [8.921, 8.213, 10.668], [2.179, 0.436, 1.78]], "O": [[5.706, 1.394, 4.051], [9.051, 1.363, 5.046], [0.458, 4.227, 10.895], [2.282, 5.428, 4.576], [6.348, 3.246, 1.548], [5.33, 3.794, 6.372], [2.516, 4.178, 7.0], [4.726, 6.709, 5.366], [10.013, 2.03, 10.594], [0.822, 1.947, 4.585], [0.068, 4.447, 2.831], [10.362, 2.522, 7.453], [9.017, 9.954, 3.798], [7.21, 6.897, 6.58], [6.783, 1.423, 6.422], [7.087, 9.038, 9.976], [4.637, 10.707, 5.642], [9.41, 9.287, 6.203], [2.258, 0.664, 10.912], [7.752, 7.325, 1.213], [6.047, 5.358, 0.186], [1.533, 7.777, 5.273], [6.86, 9.536, 7.095], [9.557, 1.818, 2.217], [3.125, 10.325, 8.752], [0.639, 10.158, 4.453], [8.758, 4.357, 10.741], [1.717, 2.159, 8.71], [8.566, 4.754, 2.514], [0.31, 4.196, 5.451], [4.588, 1.301, 1.721], [5.843, 4.671, 3.674], [7.819, 6.625, 9.538], [8.852, 0.504, 7.512], [9.51, 7.325, 3.479], [0.898, 10.134, 7.134], [10.343, 6.539, 5.775], [3.918, 8.946, 4.245], [8.307, 3.894, 8.244], [6.433, 2.95, 9.782], [9.112, 8.377, 8.558], [3.352, 4.155, 2.27], [2.638, 1.118, 6.369], [1.872, 8.025, 2.551], [8.219, 4.309, 5.368], [4.263, 6.981, 2.143], [6.279, 9.59, 2.026], [3.598, 9.824, 1.431], [0.141, 5.15, 8.34], [4.422, 8.144, 10.556], [4.408, 2.011, 8.035], [0.357, 10.927, 1.847], [2.92, 0.261, 3.56], [2.163, 6.03, 0.718], [1.896, 8.153, 10.316], [3.895, 2.813, 10.423], [9.994, 10.025, 10.135], [5.0, 0.405, 10.23], [1.939, 6.954, 8.05], [3.369, 8.804, 6.737], [1.712, 2.347, 1.892], [5.255, 7.904, 8.099], [5.693, 5.236, 8.427], [3.526, 2.844, 4.574], [10.327, 7.063, 10.737], [6.606, 9.491, 4.461], [7.402, 0.734, 0.47], [6.959, 7.007, 3.583], [8.914, 9.385, 1.293], [2.822, 4.97, 9.607]], "Ta": [[2.938, 7.823, 1.035], [7.205, 7.926, 8.148], [7.067, 4.838, 9.69], [3.185, 1.096, 9.307]], "Zr": [[4.094, 4.014, 8.359], [10.135, 10.099, 8.014], [6.789, 5.573, 2.041], [10.573, 8.425, 4.808], [1.782, 3.617, 3.728], [4.715, 1.743, 5.971], [6.233, 5.329, 5.561], [9.887, 3.628, 1.319], [8.388, 2.568, 6.647], [1.084, 6.247, 9.854], [5.567, 9.663, 0.136], [7.919, 10.646, 5.686], [10.449, 0.719, 3.768], [4.911, 10.568, 3.362], [9.714, 5.235, 4.299], [4.893, 2.956, 3.021], [10.14, 3.597, 9.184], [5.229, 8.64, 5.977], [1.263, 2.583, 6.683], [2.491, 3.959, 0.456], [9.48, 0.383, 0.608], [2.368, 10.201, 5.635], [3.302, 8.345, 8.718], [3.173, 7.096, 3.9], [1.232, 5.916, 6.388]]}}, "structure_relaxed_by_dft": {"cubic_cell_side_angstrom": 10.965, "positions_angstrom": {"Nb": [[5.834, 1.951, 0.198], [7.842, 8.541, 2.891], [8.925, 8.215, 10.668], [2.147, 0.424, 1.786]], "O": [[5.691, 1.384, 4.04], [9.021, 1.372, 5.034], [0.468, 4.225, 10.883], [2.31, 5.388, 4.587], [6.263, 3.312, 1.49], [5.333, 3.738, 6.386], [2.555, 4.139, 7.052], [4.715, 6.672, 5.384], [10.006, 2.036, 10.619], [0.823, 1.917, 4.588], [0.052, 4.441, 2.836], [10.345, 2.512, 7.399], [9.013, 9.948, 3.804], [7.176, 6.992, 6.504], [6.751, 1.402, 6.416], [7.094, 9.032, 9.973], [4.63, 10.671, 5.627], [9.394, 9.318, 6.213], [2.246, 0.562, 10.908], [7.755, 7.332, 1.213], [6.082, 5.429, 0.132], [1.566, 7.748, 5.256], [6.848, 9.568, 7.104], [9.518, 1.814, 2.227], [3.084, 10.296, 8.721], [0.647, 10.124, 4.43], [8.758, 4.344, 10.706], [1.578, 2.126, 8.749], [8.527, 4.766, 2.504], [0.335, 4.174, 5.45], [4.584, 1.32, 1.696], [5.85, 4.661, 3.712], [7.873, 6.64, 9.488], [8.817, 0.538, 7.52], [9.503, 7.326, 3.502], [0.886, 10.073, 7.094], [10.355, 6.523, 5.788], [3.965, 8.896, 4.227], [8.315, 3.832, 8.271], [6.174, 3.097, 9.695], [9.114, 8.413, 8.55], [3.34, 4.135, 2.288], [2.619, 1.073, 6.408], [1.923, 8.016, 2.538], [8.21, 4.342, 5.394], [4.312, 6.909, 2.135], [6.31, 9.609, 2.01], [3.659, 9.795, 1.453], [0.175, 5.113, 8.334], [4.444, 8.156, 10.553], [4.342, 2.001, 8.035], [0.331, 10.911, 1.857], [2.92, 0.23, 3.548], [2.163, 6.015, 0.733], [1.928, 8.123, 10.319], [3.804, 2.731, 10.435], [9.968, 10.046, 10.137], [4.955, 0.423, 10.172], [1.95, 6.933, 8.044], [3.379, 8.766, 6.721], [1.689, 2.324, 1.883], [5.265, 7.925, 8.109], [5.824, 5.303, 8.276], [3.5, 2.802, 4.579], [10.342, 7.079, 10.71], [6.614, 9.48, 4.449], [7.328, 0.807, 0.389], [6.948, 7.02, 3.579], [8.916, 9.401, 1.309], [2.916, 4.977, 9.62]], "Ta": [[2.992, 7.794, 1.026], [7.214, 7.956, 8.137], [7.126, 4.862, 9.651], [3.1, 1.08, 9.274]], "Zr": [[4.227, 4.014, 8.39], [10.127, 10.136, 8.018], [6.721, 5.601, 2.033], [10.568, 8.414, 4.85], [1.768, 3.592, 3.736], [4.685, 1.713, 5.984], [6.231, 5.323, 5.629], [9.856, 3.632, 1.332], [8.361, 2.56, 6.644], [1.109, 6.224, 9.846], [5.566, 9.702, 0.123], [7.893, 10.658, 5.685], [10.427, 0.702, 3.772], [4.91, 10.532, 3.35], [9.691, 5.25, 4.296], [4.903, 2.961, 3.043], [10.191, 3.531, 9.169], [5.251, 8.612, 5.975], [1.28, 2.582, 6.682], [2.483, 3.958, 0.467], [9.403, 0.398, 0.615], [2.375, 10.152, 5.612], [3.317, 8.324, 8.697], [3.19, 7.056, 3.9], [1.263, 5.885, 6.395]]}}, "run_times": ["melt and quench on the learned potential PET-MAD-S 1.6 (with VASP's single points, to correct its pressure), 6 runs (100 to 103 atoms): 6,651 to 7,419 s each on 4 vCPUs (AMD EPYC).", "r²SCAN+rVV10 relaxation in VASP, 6 runs (100 to 103 atoms): 560 to 1,359 s each on 16 vCPUs (AMD EPYC, Intel Xeon).", "r²SCAN response to a field in VASP, 4 runs (100 to 103 atoms): 1,219 to 3,353 s each on 16 vCPUs (AMD EPYC, Intel Xeon).", "r²SCAN+rVV10 force constants in VASP, 4 runs (100 to 103 atoms): 613 to 800 s each on 16 vCPUs (AMD EPYC).", "r²SCAN+rVV10 elastic constants in VASP, 6 runs (100 to 103 atoms): 814 to 1,686 s each on 16 vCPUs (AMD EPYC, Intel Xeon).", "HSE06 levels in VASP, 4 runs (100 to 103 atoms): 349 to 423 s each on 16 vCPUs (AMD EPYC, Intel Xeon).", "r²SCAN optical spectrum in VASP, 4 runs (100 to 103 atoms): 859 to 1,575 s each on 16 vCPUs (AMD EPYC, Intel Xeon)."]}